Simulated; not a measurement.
{"formula": "NaGdRe4O16·4H2O", "space_group": "P-4n2", "property": "lattice thermal conductivity", "of": {"temperature_K": 300}, "method": {"name": "the phonons' Boltzmann equation with three-phonon, four-phonon and isotope scattering but none by spins, and wave-like tunnelling between branches, on forces from r²SCAN", "program": "The DFT code, phono3py 4.13 and FourPhonon 1.3, with our own scripts for the force constants", "known_error": "In our tests near 300 K, some in PBEsol, crystals that were too anharmonic for this method or had imaginary modes came out at 0.3 to 4 times the measured value."}, "notes": ["The forces are those of the ferromagnetic state that was calculated, at 0 K. Heat that the spins carry is left out, and so is their scattering of phonons. That scattering would lower the lattice's part, above all where the spins are disordered. In our test at 300 K, MnF₂, MnO and MnTe, and NiO and Fe₂O₃ with a U, came out at 0.7 to 1.4 times their measured conductivities, but Cr₂O₃ at 3.4 times.", "An element's sites are numbered in the order in which the structure lists them.", "Wavevectors q are in the reciprocal axes of the conventional cell.", "The values leave out spin–orbit coupling.", "The remaining notes are on the crystal's structure and ground state.", "The gap in r²SCAN is typically 20 to 30% too narrow, by our tests.", "r²SCAN can choose the wrong magnetic order, or give one to a crystal that really has none."], "caution": "Some of these results are doubtful; see the notes after them.", "structure": {"cell": {"a": 12.476, "c": 5.731}, "sites": [["Na", "2a", 0, 0, 0], ["Gd", "2c", 0, 0.5, 0.25], ["Re", "8i", 0.0918, 0.2098, 0.4445], ["O", "8i", 0.0225, 0.141, 0.6562], ["O", "8i", 0.0511, 0.1699, 0.1696], ["O", "8i", 0.0591, 0.6463, 1.014], ["O", "8i", 0.0631, 0.3463, 0.4656], ["O", "8i", 0.1913, 0.7726, 0.5168], ["H", "8i", 0.0225, 0.7151, 0.0175], ["H", "8i", 0.1352, 0.6618, -0.0074]], "relaxed_in": "r²SCAN", "starting_structure": "a measured one from the Crystallography Open Database"}, "values": {"conductivity_W_per_m_K": null}, "ground_state": {"method": "r²SCAN", "program": "dft", "energy_above_hull_meV_per_atom": 4, "magnetic_order": "ferromagnetic", "kind_of_order_is_decided_in_this_method": false}, "notes_on_the_results": {"notes": ["The conductivity isn't settled, since the calculation gives its phonons a mean width of 42.0% of their frequencies, counting none as over 100%, which is too wide for the method, whose limit is 8%. That width may be the method's error, since the crystal has stiff bonds, with phonons up to 3626 cm⁻¹, and where such bonds swing, as in a molecular ion, this method can overstate four-phonon scattering. Without four-phonon scattering, whose calculated rates are unsure once they are so high, the mean width would be 7.0%. The fitted force constants give no imaginary phonon.", "The solution itself came to 0.98 W/(m K), as a mean over directions. That and the figures below may be far off, and count as no values. In our tests, crystals that were too anharmonic mostly came out at 0.4 to 0.9 times their measured conductivities, but CuI at 4 times. The force constants were fitted to the forces in 36 randomly displaced supercells, with Born charges found by perturbation theory with PBEsol, on the crystal as relaxed in that.", "By direction, the solution came to 1.13 W/(m K) in the plane of a and b, and 0.69 along c.", "The heat capacity is 2.06 MJ/(m³ K). In displacements as large as classical thermal motion's, the cubic forces are 17% of the harmonic ones. The strongest bonds set that figure, which says little of a loosely held atom. Over all the modes, most of which carry little heat, the phonons' widths are on average 42.0% of their frequencies, and would be 7.0% without four-phonon scattering. Four-phonon collisions make 72% of the scattering of those that carry the heat.", "Half of the heat is carried by phonons below 31 cm⁻¹, and nine tenths below 337, in a spectrum that reaches 3626 and whose widest gap runs from 1648 to 3475. Half is carried by free paths of over 0.34 nm, in modes that hold 1.8% of the heat capacity. Half is carried by phonons that are faster than 0.81 km/s, and half by those that live longer than 0.40 ps. These medians follow whichever modes still carry the heat, so more scattering can raise them.", "By frequency, in steps of 100 cm⁻¹ from zero, the shares of the heat are 73, 10, 1, 9, 0 and 2%, with 4% above 600. By branch, counted from the lowest at each wavevector, the first 6 carry 26, 12, 3, 3, 3 and 4%, and the other 198 together 49%.", "These are the 8 modes with the largest shares of the heat on this mesh of 63 wavevectors, each with its number of equivalent wavevectors, its frequency, speed and lifetime, and their joint share: branch 1 at q = (1/3, 0, 1/7), ×8, 16 cm⁻¹, 1.2 km/s, 0.76 ps, 4.5%; branch 1 at q = (1/3, 0, 0), ×4, 8 cm⁻¹, 0.93 km/s, 2.0 ps, 4.2%; branch 1 at q = (1/3, 1/3, 1/7), ×8, 19 cm⁻¹, 1.4 km/s, 0.62 ps, 4.1%; branch 1 at q = (1/3, 1/3, 0), ×4, 10 cm⁻¹, 0.98 km/s, 1.9 ps, 3.8%; branch 1 at q = (1/3, 1/3, 2/7), ×8, 24 cm⁻¹, 1.0 km/s, 1.2 ps, 3.8%; branch 2 at q = (1/3, 0, 1/7), ×8, 18 cm⁻¹, 1.4 km/s, 0.43 ps, 3.4%; branch 6 at q = (1/3, 0, 0), ×4, 28 cm⁻¹, 1.9 km/s, 0.37 ps, 3.3%; branch 2 at q = (0, 0, 1/7), ×2, 7 cm⁻¹, 0.81 km/s, 4.3 ps, 3.0%. The modes nearest Γ also stand for the longer waves that the mesh misses, so their shares, and those of the lowest frequencies, depend on the mesh. The four-phonon rates are sampled at random, so the lifetime and share of a mode that is scattered mostly that way can be far off.", "It would be 14% higher without four-phonon scattering, the same with one isotope of each element, and the same by relaxation times. Tunnelling between modes gives 98% of it, or 0.96 W/(m K), which is left out of the shares of the heat above. In grains of 100 nm, whose walls scatter every phonon, it is 0.98 W/(m K), or 100% as much. That includes 0.96 W/(m K) of tunnelling, which was calculated again with the walls' scattering added to the modes' widths. Of the heat in those grains, tunnelling aside, half is carried below 32 cm⁻¹ and nine tenths below 338, and the lowest three branches carry 40%. With tunnelling, the conductivity within such a grain is 1.13 W/(m K) along a, 1.13 along b and 0.69 along c. Tunnelling isn't calculated again for the mean values without four-phonon scattering and with one isotope of each element, but is held at 0.96 W/(m K).", "By the fitted force constants, the lowest optical mode at Γ is 19 cm⁻¹, with 78% of its kinetic energy on O (33% on O5 and 17% on O4) and 20% on Re; and the lowest mode of the waves that double the cell, at X, is 12 cm⁻¹, moving the atoms mostly along c, with 57% of its kinetic energy on Re, 28% on O and 13% on Gd. Under 40 cm⁻¹ the fit can be off by tens of cm⁻¹, and can hide a weak instability. A mode can be low because its atoms are heavy, so these shares needn't show which atom is held most loosely.", "At 300 K its phonons are strongly damped. Heat then also shifts their frequencies, which is left out, and can change the value by a third or more. The widths and the four-phonon share may be too high, and the conductivity too low, since the crystal has stiff bonds, with phonons up to 3626 cm⁻¹, and where such bonds swing, as in a molecular ion, this method can overstate four-phonon scattering. Hydrogen's zero-point motion is large, and its effect on the force constants is left out. In our test, r²SCAN gave LiH 1.5 times its measured conductivity, and NaH 3 times a pressed pellet's.", "In its harmonic spectrum, by frozen waves, a mode at Γ or on the zone's boundary is too soft, beside the calculation's noise, to be sure of its frequency or that it's real.", "The remaining notes are on the crystal's structure and ground state.", "The crystal's relaxation moved far from the starting structure.", "The magnetic order is undecided, since the lowest states are too close to rank with confidence."]}, "run_times": {"this_property": ["Drawing of randomly displaced supercells: 6 s on 4 vCPUs (AMD EPYC).", "r²SCAN single point, 40 runs (spin-polarised): from 51 s (204 atoms, 1 k-point) to 5.7 min (340 atoms, 2 k-points) on 16 vCPUs, summing to 83 min.", "PBEsol single point (68 atoms, 12 k-points, spin-polarised): 91 s on 4 vCPUs (Intel Xeon).", "PBEsol single point (68 atoms, 63 k-points, spin-polarised): 87 s on 16 vCPUs (Intel Xeon).", "PBEsol relaxation (68 atoms, 12 k-points, spin-polarised, 7 steps): 42 s on 16 vCPUs (Intel Xeon).", "PBEsol single point with band energies, 2 runs (68 atoms, 63 k-points, spin-polarised): 1.7 min (bands at 11 k-points) and 3.3 min (bands at 35 k-points) on 16 vCPUs (Intel Xeon).", "PBEsol DFPT permittivity and Born charges with their ground state (68 atoms, 12 k-points, further k-points of its own for the field's response, spin-polarised): 84 s on 16 vCPUs (Intel Xeon).", "phono3py and FourPhonon, phonon Boltzmann transport with three-phonon scattering and randomly sampled four-phonon processes, after a fit of force constants to given forces (68 atoms, 63 three-phonon q-points): 13 min on 16 vCPUs (Intel Xeon).", "Together these used 28 vCPU-hours."]}}